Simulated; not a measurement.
{"formula": "Ba2CaCu3F14", "space_group": "C2/c", "property": "phonon spectrum", "method": {"name": "harmonic phonons by finite displacements in r²SCAN", "program": "The DFT code for the forces and phonopy 4.13 for the interpolation, with our own scripts for the force constants and sums", "known_error": "In our tests of r²SCAN on magnetic insulators, mostly with a U, the highest optical frequency at Γ, without any longitudinal shift, was typically 1% from the measured one and at worst 35% (17 crystals), and the entropy, which lacks the spins' part, up to 22% too low (4)."}, "notes": ["The force constants are from frozen waves at 8 distinct wavevectors, on a superlattice that is at least 10 Å across.", "Its magnetic state has less symmetry than its space group, as has any distortion that comes with it, which can split modes, and where it makes two kinds of one named point, the softer is listed.", "The LO–TO splitting is from Born charges and ε∞ found by perturbation theory with PBEsol+U, on the crystal as relaxed in PBEsol+U, with a U of 7 eV on Cu, so the longitudinal modes and the highest frequency are less sure than the rest.", "The optical frequencies at Γ are without the shift of the longitudinal modes.", "The sums over the modes are given whether or not the crystal survives to each temperature, and leave out anharmonicity, thermal expansion and the spins' part.", "An instability between the calculated wavevectors could be missed, as could a weak one to a uniform strain.", "The Debye temperature is that of a Debye spectrum with the same mean frequency, and can lie far from the usual one, which rests on the sound waves.", "The dispersion's lines are in the reciprocal axes of the conventional cell, and run from Γ up to the wave that doubles the primitive cell. A point with * is interpolated, which is least sure for the lowest branches, and can make a real mode imaginary. At ζ = 0 the longitudinal modes have their shift for that direction. The moments make some equivalent directions unlike. Each line is only one of those, and its indices don't say which. Only the lowest and the highest modes are listed, and … stands for the rest.", "Wavevectors q are in the reciprocal axes of the conventional cell.", "The remaining notes are on the crystal's structure and ground state.", "r²SCAN can choose the wrong magnetic order, or give one to a crystal that really has none."], "caution": "The crystal's structure or ground state is in some doubt; see the notes after the results.", "structure": {"cell": {"a": 13.589, "b": 5.303, "c": 14.627, "beta": 92.18}, "sites": [["Ba", "8f", 0.1947, 0.4489, 0.1183], ["Ca", "4e", 0, 0.9211, 0.25], ["Cu", "4a", 0, 0, 0], ["Cu", "8f", 0.1182, 0.4831, 0.3765], ["F", "8f", 0.0118, 0.4421, 0.6591], ["F", "8f", 0.0593, 0.0514, 0.1158], ["F", "8f", 0.081, 0.2938, 0.4809], ["F", "8f", 0.128, 0.1979, 0.2978], ["F", "8f", 0.1191, 0.2215, 0.9526], ["F", "8f", 0.1602, 0.3037, 0.7792], ["F", "8f", 0.2513, 0.0601, 0.5815]], "relaxed_in": "r²SCAN", "starting_structure": "a calculated one from the Materials Project"}, "values": {"has_imaginary_modes": false, "highest_frequency_cm-1": 563, "optical_frequencies_at_gamma_cm-1": [43, 47, 54, 55, 65, 70, 73, 76, 83, 85, 88, 90, 90, 95, 97, 101, 106, 108, 115, 120, 122, 123, 125, 129, 133, 138, 138, 148, 148, 150, 153, 156, 162, 162, 168, 169, 172, 173, 177, 179, 180, 190, 192, 195, 196, 196, 204, 208, 213, 214, 216, 227, 229, 231, 233, 236, 237, 237, 243, 245, 254, 255, 260, 261, 263, 269, 281, 282, 282, 283, 288, 288, 291, 291, 294, 295, 304, 311, 312, 312, 316, 323, 325, 335, 336, 339, 344, 347, 356, 356, 357, 374, 383, 383, 396, 406, 407, 423, 430, 450, 460, 461, 464, 466, 477, 482, 485, 495, 496, 506, 510, 514, 523, 524, 533, 533, 549], "highest_longitudinal_frequency_at_gamma_cm-1": 562, "frequencies_at_zone_boundary_cm-1": {"q = (0, 0, 1/2)": [26, 26, 29, 29, 52, 52, 61, 61, 70, 71, 75, 75, 87, 87, 91, 91, 98, 98, 105, 105, 109, 109, 122, 122, 128, 128, 131, 131, 143, 143, 146, 146, 151, 151, 160, 160, 166, 166, 172, 172, 176, 176, 182, 182, 193, 193, 196, 196, 200, 200, 210, 210, 221, 221, 226, 226, 232, 232, 237, 237, 242, 242, 246, 246, 259, 259, 263, 263, 276, 276, 282, 282, 286, 286, 289, 289, 293, 293, 299, 300, 312, 312, 316, 316, 324, 324, 338, 338, 344, 344, 348, 348, 357, 357, 382, 382, 386, 386, 417, 417, 430, 430, 453, 453, 463, 463, 483, 483, 483, 484, 498, 498, 509, 509, 522, 522, 533, 533, 548, 548], "q = (1, 0, 1/2)": [52, 52, 60, 60, 66, 66, 69, 69, 71, 71, 76, 76, 88, 88, 91, 92, 100, 100, 109, 109, 112, 112, 120, 120, 125, 125, 133, 133, 141, 141, 146, 146, 148, 148, 155, 155, 158, 158, 166, 166, 176, 177, 181, 181, 187, 187, 195, 195, 200, 200, 217, 217, 222, 222, 224, 224, 230, 230, 234, 234, 243, 243, 248, 248, 255, 255, 266, 266, 272, 272, 280, 280, 288, 288, 292, 292, 296, 296, 296, 296, 312, 312, 317, 317, 325, 325, 336, 336, 342, 342, 348, 348, 361, 361, 381, 381, 383, 383, 405, 405, 431, 431, 452, 452, 465, 465, 469, 469, 482, 482, 499, 499, 502, 503, 514, 514, 540, 540, 558, 559], "q = (1, 0, 0)": [52, 53, 53, 55, 60, 65, 69, 72, 72, 73, 82, 83, 85, 86, 92, 93, 95, 104, 108, 112, 113, 115, 115, 118, 126, 129, 132, 135, 138, 140, 146, 147, 150, 153, 154, 156, 156, 157, 166, 167, 176, 178, 179, 182, 185, 188, 194, 195, 196, 206, 215, 215, 220, 222, 223, 223, 229, 231, 231, 240, 241, 242, 250, 251, 255, 255, 265, 267, 267, 276, 281, 284, 285, 285, 288, 291, 293, 298, 302, 302, 309, 314, 316, 318, 323, 325, 334, 338, 338, 345, 352, 352, 357, 362, 380, 380, 383, 384, 401, 413, 420, 435, 452, 460, 461, 464, 465, 469, 481, 482, 496, 500, 503, 507, 510, 516, 538, 544, 553, 562], "q = (1/2, 1/2, 0)": [64, 65, 68, 69, 70, 74, 77, 81, 84, 85, 86, 89, 92, 95, 97, 102, 104, 106, 107, 113, 116, 123, 124, 126, 129, 130, 133, 137, 140, 142, 146, 148, 148, 154, 155, 159, 163, 164, 164, 173, 176, 179, 181, 185, 186, 190, 194, 195, 196, 201, 211, 213, 220, 223, 226, 233, 235, 237, 239, 240, 243, 245, 249, 251, 255, 258, 261, 263, 272, 275, 275, 277, 278, 285, 288, 291, 296, 297, 300, 306, 311, 313, 319, 321, 323, 328, 329, 331, 336, 340, 342, 353, 364, 370, 373, 379, 379, 387, 406, 421, 423, 433, 450, 452, 457, 464, 471, 473, 480, 482, 495, 498, 505, 511, 512, 524, 528, 529, 537, 539], "q = (1/2, 1/2, 1/2)": [64, 66, 67, 69, 70, 75, 79, 80, 82, 83, 88, 89, 93, 95, 98, 100, 104, 109, 112, 113, 116, 121, 123, 123, 129, 131, 133, 137, 139, 141, 145, 147, 150, 151, 160, 161, 164, 165, 167, 170, 170, 177, 184, 186, 187, 191, 191, 194, 197, 201, 211, 212, 220, 223, 230, 233, 235, 236, 239, 240, 244, 246, 246, 251, 256, 261, 261, 262, 266, 272, 273, 277, 280, 284, 290, 292, 298, 299, 302, 305, 311, 314, 320, 323, 323, 326, 329, 334, 334, 336, 347, 351, 365, 369, 372, 375, 382, 385, 412, 419, 429, 430, 450, 453, 459, 461, 468, 471, 478, 487, 496, 497, 508, 508, 519, 521, 528, 529, 535, 540]}, "dispersion_cm-1": {"(ζ, 0, 0)": {"ζ = 0": [0, 0, 0, 43, 47, 54, 55, 65, 70, 74, 76, 83, 85, 88, 90, 90, 95, "…", 523, 533, 533, 549, 559], "ζ = 1/2*": [28, 33, 49, 54, 57, 58, 61, 64, 70, 75, 82, 83, 85, 87, 89, "…", 520, 533, 539, 555, 558], "ζ = 1": [52, 53, 53, 55, 60, 65, 69, 72, 72, 73, 82, 83, 85, 86, 92, 93, "…", 516, 538, 544, 553, 562]}, "(0, ζ, 0)": {"ζ = 0": [0, 0, 0, 44, 47, 54, 55, 65, 70, 73, 78, 83, 85, 88, 90, 92, 97, "…", 524, 528, 533, 533, 549], "ζ = 1/2*": [62, 66, 67, 71, 73, 77, 80, 80, 82, 85, 87, 88, 88, 94, 97, "…", 525, 527, 532, 536, 538], "ζ = 1": [52, 53, 53, 55, 60, 65, 69, 72, 72, 73, 82, 83, 85, 86, 92, 93, "…", 516, 538, 544, 553, 562]}, "(0, 0, ζ)": {"ζ = 0": [0, 0, 0, 43, 49, 54, 55, 65, 70, 76, 77, 83, 85, 88, 90, 95, 97, "…", 523, 533, 533, 547, 549], "ζ = 1/4*": [12, 15, 28, 37, 41, 59, 59, 64, 71, 72, 76, 81, 85, 87, 90, "…", 523, 533, 533, 545, 550], "ζ = 1/2": [26, 26, 29, 29, 52, 52, 61, 61, 70, 71, 75, 75, 87, 87, 91, 91, 98, 98, 105, 105, 109, 109, "…", 522, 522, 533, 533, 548, 548]}}, "density_of_states": {"bin_width_cm-1": 40, "percent_of_modes": [1, 7, 11, 11, 11, 9, 10, 10, 7, 5, 3, 5, 6, 4, 0]}, "mean_frequency_cm-1": 258, "mean_frequency_by_element_cm-1": {"Ba": 90, "Ca": 218, "Cu": 266, "F": 282}, "debye_temperature_of_the_mean_frequency_K": 494, "widest_gap_cm-1": 12, "branch_groups": [{"branches": 102, "range_cm-1": [0, 436], "kinetic_energy_percent": {"F": 69, "Cu": 14, "Ba": 12}}, {"branches": 18, "range_cm-1": [448, 563], "kinetic_energy_percent": {"F": 78, "Cu": 21}}], "zero_point_energy_meV_per_atom": 47.9, "vibrational_free_energy_meV_per_atom": {"50 K": 48, "100 K": 45, "200 K": 32, "298 K": 10, "600 K": -98, "1000 K": -299}, "vibrational_entropy_J_per_K_mol_atoms": {"50 K": 2.2, "100 K": 7.3, "200 K": 17.6, "298 K": 25.7, "600 K": 41.7, "1000 K": 54.1}, "isochoric_heat_capacity_J_per_K_mol_atoms": {"50 K": 4.5, "100 K": 11.0, "200 K": 18.5, "298 K": 21.5, "600 K": 24.0, "1000 K": 24.6}, "isochoric_specific_heat_at_298_K_J_per_g_K": 0.557, "mean_on_site_force_constant_N_per_m": {"Ba": 79, "Ca": 128, "Cu": 354, "F": 108}, "rms_displacement_along_one_axis_at_298_K_Å": {"Ba": 0.101, "Ca": 0.092, "Cu": 0.083, "F": 0.115}, "rms_displacement_along_one_axis_at_0_K_Å": {"Ba": 0.04, "Ca": 0.049, "Cu": 0.039, "F": 0.065}, "rms_displacement_by_axis_at_298_K_Å": {"Ba": {"a": 0.097, "b": 0.102, "c": 0.105}, "Ca": {"a": 0.101, "b": 0.092, "c": 0.084}, "Cu": {"a": 0.088, "b": 0.08, "c": 0.081}, "F": {"a": 0.116, "b": 0.113, "c": 0.117}}}, "ground_state": {"method": "r²SCAN", "program": "dft", "energy_above_hull_meV_per_atom": 0, "magnetic_order": "antiferromagnetic"}, "notes_on_the_results": {"notes": ["The zone's boundary is listed only where a wave doubles the cell. The softest mode there has 38% of its kinetic energy on Ba, 34% on F and 24% on Cu, and moves the atoms mostly along a.", "The forces are those of its calculated antiferromagnetic order at 0 K.", "The remaining notes are on the crystal's structure and ground state.", "Without a U, the gap in r²SCAN of a compound with moments on an open d shell can be several times too narrow."]}, "run_times": {"this_property": ["r²SCAN single point, 285 runs (spin-polarised): from 4.2 min (80 atoms, 64 k-points) to 38 min (160 atoms, 32 k-points) on 16 vCPUs, summing to 66 h.", "r²SCAN single point, 277 runs (160 atoms, 32 k-points, spin-polarised): 5.6 to 31 min each on 32 vCPUs, summing to 61 h.", "PBEsol+U single point, 3 runs (80 atoms, spin-polarised): from 23 s (12 k-points) to 81 s (40 k-points) on 16 vCPUs, summing to 2.5 min.", "PBEsol+U search for the lowest filling of the orbitals (80 atoms, 4 k-points, spin-polarised, light settings): 56 s on 16 vCPUs (Intel Xeon).", "PBEsol+U relaxation (80 atoms, 12 k-points, spin-polarised, 7 steps): 1.8 min on 16 vCPUs (Intel Xeon).", "PBEsol+U single point with band energies, 2 runs (80 atoms, 40 k-points, spin-polarised): 3.8 min (bands at 36 k-points) and 6.5 min (bands at 23 k-points) on 16 vCPUs (Intel Xeon).", "PBEsol+U DFPT permittivity and Born charges with their ground state (80 atoms, 18 k-points, further k-points of its own for the field's response, spin-polarised): 15 min on 16 vCPUs (Intel Xeon).", "phonopy, phonon spectrum and thermal properties from given force constants (40 atoms): 79 s on 4 vCPUs (Intel Xeon).", "phonopy, phonon density of states from given force constants (40 atoms): 25 s on 4 vCPUs (Intel Xeon).", "phonopy, phonon dispersion from given force constants (40 atoms): 4 s on 4 vCPUs (Intel Xeon).", "Together these used 3024 vCPU-hours."]}}